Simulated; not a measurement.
{"formula": "Mn2FeSbO6", "space_group": "P2_1/c", "property": "band gap and magnetic moments under pressure", "method": {"name": "r²SCAN+U (U = 1.7 eV on Mn and 2.5 eV on Fe), from cells of slightly less and more volume with the shape and atoms relaxed, at 0 K", "program": "dft", "known_error": "In our tests of r²SCAN on nine mostly stiff crystals without moments, the gap's dE/d ln V was on average 1.0 eV from the measured one and its dE/dP 7 meV per GPa, though a soft crystal's error per GPa can be many times that, and those tests say nothing of a magnet's slopes."}, "notes": ["The slopes leave out spin–orbit coupling, which can change them.", "The remaining notes are on the crystal's structure and ground state.", "A real form can lie above another if it is made at high pressure or temperature. DFT can also misrank two forms, as r²SCAN puts rutile above anatase, and hcp Co above bcc.", "In our tests on oxides, the gap in r²SCAN with a U missed measured ones by 0.5 eV on average, and was about as often too wide as too narrow.", "r²SCAN+U can choose the wrong magnetic order, or give one to a crystal that really has none."], "caution": "Some of these results are doubtful; see the notes after them.", "values": {"gap_slope_with_pressure_meV_per_GPa": -0.9, "gap_slope_with_log_volume_eV": 0.17, "least_direct_gap_slope_with_log_volume_eV": 0.12, "log_moment_slope_with_log_volume": 0.08, "hydrostatic_bulk_modulus_GPa": 186}, "structure": {"cell": {"a": 5.24, "b": 5.396, "c": 9.255, "beta": 124.11}, "sites": [["Mn", "4e", 0.2337, 0.0491, 0.7464], ["Fe", "2a", 0, 0, 0], ["Sb", "2d", 0.5, 0, 0.5], ["O", "4e", 0.128, 0.19, 0.4398], ["O", "4e", 0.2478, 0.6946, 0.4322], ["O", "4e", 0.3766, 0.0581, 0.2552]], "relaxed_in": "r²SCAN+U (U = 1.7 eV on Mn and 2.5 eV on Fe)", "starting_structure": "a calculated one from the Materials Project"}, "ground_state": {"method": "r²SCAN+U", "program": "dft", "energy_above_hull_meV_per_atom": 40, "band_gap_eV": 1.8, "band_gap_with_spin_orbit_eV": 1.8, "magnetic_order": "antiferromagnetic"}, "notes_on_the_results": {"notes": ["With 2% less and more volume (steps of 0.02 in ln V), and the shape and atoms relaxed, in the same magnetic order, the pressure changes by +3.88 and −3.55 GPa, which is a bulk modulus of 186 GPa. Each 1% of volume changes a by 0.34%, b by 0.25% and c by 0.39%, and the angles too.", "The r²SCAN+U gap changes by −5 meV when squeezed and by +1 meV when stretched, so dE/d ln V is 0.17 eV and dE/dP is −0.9 meV per GPa. The two sides differ, so that slope is rough.", "The least direct gap changes by −5 meV when squeezed and by 0 meV when stretched, so its dE/d ln V is 0.12 eV and its dE/dP is −0.6 meV per GPa. The two sides differ, so that slope is rough.", "The integral of the spin density's size, which is 1.45 μB per atom, changes by −0.16% when squeezed and by +0.15% when stretched, so d ln m/d ln V is 0.08.", "A slope of under 1 eV in the volume is within the method's error, so even its sign is unsure.", "The remaining notes are on the crystal's structure and ground state.", "The crystal lies 40 meV per atom above another structure of this formula, one from the Materials Project in space group R3.", "In rougher runs, whose k-points may differ, another magnetic order has nearly the lowest one's energy, and a gap in r²SCAN+U that is about 0.3 eV narrower."]}, "run_times": {"this_property": ["r²SCAN+U relaxation in a fixed cell, 9 runs (40 atoms, 96 k-points, spin-polarised): from 89 s (2 steps) to 2.3 min (4 steps) on 16 vCPUs (AMD EPYC), summing to 16 min.", "r²SCAN+U single point with band energies, 3 runs (40 atoms, 96 k-points, bands at 44 k-points, spin-polarised): 70 s to 2.2 min each on 16 vCPUs, summing to 4.6 min.", "Together these used 5.5 vCPU-hours."]}}